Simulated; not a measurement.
{"material": "amorphous SiO₂/largely crystalline HfO₂ with an oxide layer of Gd, at 10.9×10¹⁴ cations/cm²", "family": "thinner and thicker dipole layers between amorphous silica and largely crystalline hafnia", "design": {"dopant": "Gd", "codopant": null, "share": 50, "cations": 12}, "added_cations_1e14_per_cm2": {"Gd": 10.88}, "method": "Learned potentials made this structure. NEP89 quenched the two films, and PET-MAD relaxed them, and then, with every mass set to 25 u, melted the middle of the stack at 5000 K, held it at 3200 K for 4.5 ps, cooled it to 1400 K in 9 ps and then to 100 K, and relaxed it. r²SCAN in VASP at 420 eV (PAW, Γ point, dipole correction) then relaxed it for up to 12 steps, towards 0.12 eV/Å. Atoms tagged 0 stayed where the potentials put them, and those tagged 2 moved as one body. A threshold shift is the vacuum step of a blank, which is the same stack with a layer of HfO₂, less this stack's. The learned potential is poor for open 4f shells, so it melted Y in place of Gd, and only the DFT relaxation tells the two apart. There Gd is trivalent, with its 4f electrons held in the core, so their levels are left out of the gap. Our DFT code has no PAW file of Eu, Gd or Yb with 4f in the core, so VASP calculated these cells. The undoped ones are our DFT code's. The blank's layer has as many cations as this one. What HSE06 adds to the blank is taken from a blank with eight. No cell was tested for whether bonds still join the silica to the hafnia.", "check_against_measurements": "At this dose the method failed its check. With La, Al and Y, mean shifts from the blank were 0.37 V off, where predicting no shift gives 0.29, though the three came out in the measured order. From the stack with no layer, which wasn't the check's zero, they were 0.20 V off. The measured values were interpolated or scaled from other doses, and the other elements and quantities are unchecked at this one. Measured with Gd alone, in other stacks: about −0.35 V from a cap of unknown dose, though +0.11 V without the gate's silicon overlayer (Caraveo-Frescas et al., Applied Physics Letters, 2012).", "limits": "There is no silicon channel, gate metal or fixed charge, and the layer was put at the interface by hand. The potentials have no explicit long-range electrostatics. PET-MAD's energies favour large dipoles more than r²SCAN's do, so it probably exaggerates differences between layers. The slab's free faces can set its gap. The melt's height is fixed by an assumed volume for each oxide, which the added thickness mostly repeats.", "note": "This is one small glass. Its step scatters from glass to glass by 0.6 to 1.2 V, depending on the layer, so only the mean of many is a prediction. A state's shares are of its weight inside VASP's PAW spheres, and another division would give other shares.", "zero_of_the_shifts": "The blank only adds HfO₂ to HfO₂, which should shift nothing, yet its vacuum step lies 0.41 ± 0.05 V from that of the stack with no layer, for an unknown cause. So the zero of these shifts is unsure by about that much, and those from the blank were mostly more negative than the measured ones.", "threshold_shift_of_all_cells_V": {"mean": -0.701, "standard_error": 0.078, "cells": 128, "mean_from_the_stack_with_no_layer": -0.291}, "r2SCAN": {"vacuum_step_hafnia_less_silica_eV": -0.442, "slab_gap_eV": 4.112, "highest_filled_state_shares": {"O": 0.91, "Si": 0.0, "Hf": 0.02, "Gd": 0.07}, "lowest_empty_state_shares": {"O": 0.13, "Si": 0.0, "Hf": 0.86, "Gd": 0.0}, "threshold_shift_V": -1.582, "largest_force_left_eV_per_angstrom": 0.132, "dopants": {"Gd": {"effective_coordination_number": 5.39, "oxygen_bond_angstrom": 2.296, "share_of_its_oxygens_on_Si": 0.47, "share_of_its_oxygens_on_Hf": 0.45}}, "Si_O_Si_bridges": 40, "oxygens_on_one_Si": 16, "O_O_bonds": 0}, "structure_from_the_learned_potentials": {"cell_angstrom": [10.5, 10.5, 30.0], "elements": "O Si Si Si O O O Si O O O O O O O Si O O Si Si O O Si O O Si O O Si O Si O Si O Si O O O Si O O O O O Si Si O O O Si O O O O Si O O Si O O O O O Si O Si O Si Si Si O O O O O Hf O Hf O O Hf Hf Hf Hf Hf O O O Hf O O O O Hf O Hf O O O O O O O O O O O O O Hf O Hf Hf O Hf Hf O O O O Hf Hf O O O Hf O O Hf O Hf Hf Hf O O O Hf O O O O Hf O O Gd O O O O O Gd Gd O O O Gd Gd O Gd Gd O O O Gd O O Gd Gd O O O Gd O Gd", "tags": "111010100110101011000100100011101000011111101111011010101000010100111010111121111111212121222221221212221222122122211111211122211122221122122121111111111111111111111111111111", "positions_angstrom": [[0.041, 6.624, 13.493], [6.757, 8.22, 10.103], [4.437, 6.494, 11.29], [6.634, 8.382, 7.284], [5.93, 2.758, 10.171], [3.826, 2.789, 8.599], [10.151, 7.743, 10.977], [9.465, 2.589, 8.051], [0.504, 2.255, 7.588], [0.501, 9.209, 13.047], [5.304, 7.502, 10.335], [0.215, 10.23, 7.545], [8.598, 0.349, 12.852], [9.564, 5.928, 5.864], [6.789, 2.996, 13.231], [0.152, 10.073, 5.91], [4.632, 1.085, 14.43], [7.718, 4.398, 11.088], [8.408, 1.641, 5.615], [4.251, 2.934, 7.059], [5.741, 6.997, 7.286], [3.942, 9.132, 14.956], [5.97, 5.375, 7.206], [7.142, 5.053, 6.143], [7.929, 7.093, 9.829], [5.689, 0.572, 5.877], [8.088, 7.968, 6.74], [10.138, 7.206, 8.175], [2.61, 0.137, 10.776], [2.639, 4.308, 13.046], [6.363, 4.337, 10.211], [8.391, 1.663, 7.25], [4.393, 2.289, 10.001], [6.766, 9.087, 8.726], [2.854, 0.858, 5.922], [1.548, 0.157, 5.25], [4.211, 0.313, 5.207], [1.411, 0.723, 9.772], [9.554, 6.875, 9.718], [4.903, 4.486, 15.076], [5.388, 5.146, 11.238], [7.108, 9.221, 11.296], [3.643, 3.112, 11.196], [4.683, 4.481, 6.76], [10.11, 7.913, 12.624], [5.249, 10.164, 14.864], [1.818, 0.855, 17.611], [9.496, 2.643, 9.68], [3.076, 2.492, 5.997], [7.995, 3.906, 12.646], [9.897, 5.329, 10.072], [6.43, 4.784, 8.642], [8.558, 8.226, 13.19], [9.149, 4.119, 7.655], [10.043, 3.84, 10.663], [2.651, 0.53, 7.533], [8.761, 8.212, 16.949], [9.586, 7.378, 6.641], [9.504, 0.503, 5.216], [8.792, 3.213, 5.216], [6.974, 1.133, 5.026], [2.225, 0.66, 12.286], [6.045, 9.573, 6.371], [7.64, 9.586, 12.793], [5.433, 1.809, 6.913], [8.686, 4.574, 6.161], [4.063, 0.756, 10.285], [9.97, 9.135, 17.621], [2.545, 4.323, 11.439], [1.196, 0.878, 8.166], [8.216, 4.952, 13.847], [10.424, 8.464, 5.744], [8.273, 2.439, 21.4], [5.332, 10.108, 21.044], [1.513, 2.59, 21.302], [6.65, 8.178, 17.277], [10.166, 1.219, 23.159], [2.811, 4.224, 20.782], [4.95, 7.669, 21.174], [8.487, 4.663, 20.026], [9.056, 4.749, 17.934], [10.058, 3.182, 20.645], [10.21, 9.874, 20.974], [6.833, 8.603, 20.631], [6.666, 4.998, 24.547], [0.858, 4.97, 20.902], [4.917, 8.95, 24.912], [5.268, 2.461, 21.355], [4.918, 7.582, 23.441], [6.808, 2.252, 19.309], [3.162, 3.748, 22.961], [6.666, 6.466, 23.153], [10.169, 3.748, 22.964], [10.166, 4.997, 24.55], [3.164, 1.219, 23.156], [6.69, 1.053, 20.883], [4.913, 3.701, 24.912], [1.419, 8.947, 24.913], [10.229, 6.285, 18.695], [10.165, 6.467, 23.157], [7.638, 5.51, 16.774], [1.418, 3.7, 24.924], [1.415, 0.89, 24.974], [8.416, 0.893, 24.973], [3.14, 7.983, 19.243], [8.412, 6.145, 24.971], [6.673, 3.746, 22.964], [4.917, 0.891, 24.966], [6.623, 7.462, 15.394], [4.916, 2.332, 23.44], [6.673, 8.995, 22.958], [1.967, 1.27, 19.578], [1.415, 7.582, 23.439], [1.415, 6.144, 24.971], [8.417, 7.584, 23.439], [10.208, 6.596, 20.618], [4.688, 5.074, 20.978], [2.978, 5.329, 18.947], [5.954, 10.022, 16.36], [0.957, 8.57, 17.147], [10.166, 10.244, 24.544], [3.46, 9.226, 20.795], [1.735, 10.323, 21.033], [0.05, 3.398, 18.697], [3.168, 6.468, 23.157], [6.668, 10.247, 24.543], [10.168, 8.996, 22.957], [3.543, 0.022, 19.241], [6.411, 3.977, 20.445], [8.188, 10.193, 21.164], [1.415, 2.335, 23.448], [8.418, 2.336, 23.446], [3.165, 10.243, 24.543], [8.421, 3.702, 24.923], [6.886, 9.746, 18.859], [8.5, 7.523, 21.314], [3.165, 4.996, 24.548], [6.67, 1.218, 23.153], [2.419, 6.474, 15.44], [4.918, 6.144, 24.974], [8.419, 8.95, 24.914], [4.65, 6.48, 19.356], [3.165, 8.995, 22.956], [5.632, 4.673, 18.714], [4.546, 2.974, 13.497], [6.322, 9.703, 13.722], [10.247, 5.358, 16.268], [8.597, 2.924, 16.898], [10.334, 1.174, 20.039], [2.792, 9.064, 10.942], [8.716, 6.736, 15.136], [6.995, 3.809, 15.568], [0.416, 2.385, 14.59], [9.531, 3.323, 12.183], [1.111, 7.791, 21.299], [4.078, 3.52, 17.463], [0.086, 1.126, 12.938], [9.553, 0.167, 17.199], [3.034, 9.384, 17.433], [1.563, 6.179, 17.435], [6.604, 7.213, 19.146], [4.174, 7.115, 12.757], [2.087, 3.867, 16.507], [4.556, 6.695, 15.049], [3.236, 2.817, 19.419], [1.162, 3.719, 10.86], [2.658, 8.873, 13.055], [1.177, 4.729, 14.654], [3.01, 5.761, 10.801], [4.696, 7.406, 17.301], [9.969, 8.915, 19.271], [0.279, 2.145, 16.756], [5.794, 2.391, 16.683], [7.31, 1.079, 17.534]]}, "structure_after_r2SCAN": {"cell_angstrom": [10.5, 10.5, 30.0], "elements": "O Si Si Si O O O Si O O O O O O O Si O O Si Si O O Si O O Si O O Si O Si O Si O Si O O O Si O O O O O Si Si O O O Si O O O O Si O O Si O O O O O Si O Si O Si Si Si O O O O O Hf O Hf O O Hf Hf Hf Hf Hf O O O Hf O O O O Hf O Hf O O O O O O O O O O O O O Hf O Hf Hf O Hf Hf O O O O Hf Hf O O O Hf O O Hf O Hf Hf Hf O O O Hf O O O O Hf O O Gd O O O O O Gd Gd O O O Gd Gd O Gd Gd O O O Gd O O Gd Gd O O O Gd O Gd", "tags": "111010100110101011000100100011101000011111101111011010101000010100111010111121111111212121222221221212221222122122211111211122211122221122122121111111111111111111111111111111", "positions_angstrom": [[0.226, 6.807, 13.233], [6.751, 8.179, 10.068], [4.47, 6.394, 11.135], [6.634, 8.382, 7.284], [5.987, 2.66, 10.094], [3.826, 2.789, 8.599], [10.18, 7.916, 10.814], [9.465, 2.589, 8.051], [0.504, 2.255, 7.588], [0.494, 9.386, 12.912], [5.337, 7.38, 10.181], [0.215, 10.23, 7.545], [8.685, 0.437, 12.5], [9.564, 5.928, 5.864], [6.919, 3.032, 13.181], [0.152, 10.073, 5.91], [4.559, 1.067, 14.407], [7.776, 4.363, 10.977], [8.408, 1.641, 5.615], [4.251, 2.934, 7.059], [5.741, 6.997, 7.286], [4.076, 9.076, 14.726], [5.97, 5.375, 7.206], [7.142, 5.053, 6.143], [7.952, 7.082, 9.818], [5.689, 0.572, 5.877], [8.088, 7.968, 6.74], [10.138, 7.206, 8.175], [2.686, 0.024, 10.739], [2.81, 4.356, 12.876], [6.39, 4.251, 10.169], [8.391, 1.663, 7.25], [4.449, 2.167, 9.934], [6.766, 9.087, 8.726], [2.854, 0.858, 5.922], [1.548, 0.157, 5.25], [4.211, 0.313, 5.207], [1.446, 0.681, 9.77], [9.574, 6.911, 9.691], [4.973, 4.484, 14.979], [5.423, 5.04, 11.216], [6.982, 9.19, 11.272], [3.69, 2.979, 11.118], [4.683, 4.481, 6.76], [10.153, 8.092, 12.439], [5.305, 10.187, 14.745], [2.108, 0.954, 17.316], [9.527, 2.659, 9.672], [3.076, 2.492, 5.997], [8.079, 3.962, 12.555], [9.99, 5.393, 10.091], [6.43, 4.784, 8.642], [8.619, 8.341, 13.027], [9.149, 4.119, 7.655], [10.113, 3.88, 10.608], [2.651, 0.53, 7.533], [8.91, 8.36, 16.698], [9.586, 7.378, 6.641], [9.504, 0.503, 5.216], [8.792, 3.213, 5.216], [6.974, 1.133, 5.026], [2.402, 0.612, 12.226], [6.045, 9.573, 6.371], [7.701, 9.7, 12.639], [5.433, 1.809, 6.913], [8.686, 4.574, 6.161], [4.125, 0.622, 10.149], [10.172, 9.233, 17.325], [2.652, 4.245, 11.287], [1.196, 0.878, 8.166], [8.3, 5.09, 13.672], [10.424, 8.464, 5.744], [8.473, 2.364, 21.048], [5.509, 10.012, 20.752], [1.717, 2.517, 20.986], [6.83, 8.092, 17.066], [10.383, 1.114, 22.802], [3.028, 4.155, 20.497], [5.119, 7.58, 20.857], [8.702, 4.631, 19.766], [9.278, 4.841, 17.726], [10.262, 3.148, 20.339], [10.374, 9.918, 20.67], [7.025, 8.527, 20.364], [6.883, 4.893, 24.19], [1.084, 4.889, 20.618], [5.134, 8.845, 24.555], [5.485, 2.37, 21.025], [5.134, 7.477, 23.084], [6.985, 2.172, 18.986], [3.378, 3.643, 22.605], [6.882, 6.361, 22.796], [10.386, 3.642, 22.608], [10.382, 4.892, 24.193], [3.381, 1.114, 22.799], [6.862, 0.947, 20.54], [5.13, 3.596, 24.555], [1.635, 8.842, 24.556], [10.464, 6.346, 18.477], [10.382, 6.362, 22.8], [7.83, 5.753, 16.682], [1.635, 3.595, 24.567], [1.632, 0.784, 24.617], [8.632, 0.788, 24.616], [3.333, 7.91, 18.883], [8.629, 6.04, 24.614], [6.89, 3.64, 22.607], [5.134, 0.786, 24.609], [6.788, 7.538, 15.124], [5.133, 2.227, 23.084], [6.89, 8.89, 22.601], [2.194, 1.214, 19.314], [1.632, 7.476, 23.082], [1.632, 6.038, 24.614], [8.633, 7.479, 23.082], [10.459, 6.525, 20.403], [4.928, 4.979, 20.661], [3.194, 5.248, 18.682], [5.921, 9.957, 16.265], [1.126, 8.663, 16.8], [10.383, 10.139, 24.188], [3.624, 9.117, 20.473], [1.914, 10.241, 20.727], [0.262, 3.488, 18.422], [3.384, 6.362, 22.8], [6.885, 10.142, 24.186], [10.385, 8.891, 22.6], [3.738, -0.039, 18.976], [6.623, 3.879, 20.131], [8.376, 10.136, 20.884], [1.632, 2.229, 23.091], [8.635, 2.231, 23.089], [3.382, 10.138, 24.186], [8.638, 3.596, 24.566], [7.091, 9.686, 18.621], [8.722, 7.468, 20.988], [3.382, 4.891, 24.191], [6.886, 1.113, 22.797], [2.512, 6.685, 15.076], [5.134, 6.039, 24.617], [8.636, 8.845, 24.558], [4.86, 6.39, 19.061], [3.382, 8.89, 22.6], [5.848, 4.589, 18.38], [4.655, 2.936, 13.427], [6.506, 9.948, 13.684], [10.398, 5.456, 16.05], [8.764, 3.056, 16.695], [10.55, 1.179, 19.698], [2.777, 8.945, 10.901], [8.911, 6.878, 14.94], [7.126, 3.987, 15.487], [0.569, 2.489, 14.325], [9.622, 3.426, 12.13], [1.427, 7.66, 20.982], [4.202, 3.426, 17.179], [0.238, 1.208, 12.657], [9.782, 0.262, 16.878], [3.257, 9.41, 17.107], [1.805, 6.237, 17.184], [6.792, 7.144, 18.907], [4.213, 7.039, 12.574], [2.242, 4.007, 16.207], [4.728, 6.68, 14.82], [3.458, 2.746, 19.175], [1.227, 3.666, 10.776], [2.588, 8.621, 13.076], [1.248, 4.804, 14.375], [3.096, 5.647, 10.561], [4.923, 7.257, 17.048], [10.204, 9.02, 18.96], [0.478, 2.224, 16.505], [5.993, 2.35, 16.349], [7.503, 1.042, 17.202]]}, "run_times": ["melt and quench of 2 cells with the learned potential PET-MAD, 64 runs (174 atoms): 2,160 to 6,438 s each on 4 vCPUs (AMD EPYC, Intel Xeon).", "r²SCAN relaxation in VASP, 128 runs (174 atoms): 1,332 to 7,507 s each on 16 vCPUs (AMD EPYC, Intel Xeon).", "HSE06 single point in VASP, 4 runs (174 atoms): 1,498 to 1,744 s each on 16 vCPUs (AMD EPYC)."]}